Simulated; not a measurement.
{"material": "amorphous Zn₅₀Ge₃₀In₂₀ oxide", "nominal_atomic_percent": {"Ge": 12.5, "In": 8.33, "O": 58.33, "Zn": 20.83}, "how_its_cells_were_made": "The learned potential PET-MAD-S 1.6 cooled 6 melts of about 97 atoms (starting temperature 3300 to 3600 K) at 73 to 80 K/ps, with its pressure corrected to DFT's, to 45% of their starting temperature, and then to 300 K in a few ps. VASP, in r²SCAN+rVV10 without spin, then relaxed each glass's atoms and volume at 0 K. Springs kept the hot anions from pairing. So fast a quench leaves more disorder than a real glass has, and the composition may really crystallise or unmix.", "cell": "Number 4 of 6. One cell's values scatter about the glass's.", "atoms_in_the_cell": {"Ge": 12, "In": 8, "O": 56, "Zn": 20}, "structure": {"method": "A learned potential's quench, last relaxed in r²SCAN+rVV10 by our DFT code.", "cubic_cell_side_angstrom": 10.619, "positions_angstrom": {"Ge": [[1.15, 1.01, 3.48], [10.11, 3.59, 1.71], [9.82, 1.55, 8.76], [4.88, 2.97, 2.36], [1.5, 8.11, 7.48], [8.23, 5.89, 10.44], [1.82, 3.47, 8.09], [5.17, 5.61, 0.48], [6.95, 10.47, 9.34], [4.3, 0.14, 7.44], [6.8, 7.26, 4.65], [3.2, 8.18, 1.67]], "In": [[4.95, 2.98, 8.78], [9.64, 4.49, 7.74], [9.34, 8.88, 3.46], [1.87, 10.05, 9.74], [7.55, 10.0, 6.44], [9.86, 0.3, 1.01], [6.52, 8.58, 1.66], [7.5, 2.72, 0.2]], "O": [[2.78, 0.98, 4.12], [8.2, 10.05, 2.17], [9.3, 0.69, 7.27], [8.5, 3.6, 6.05], [0.38, 2.55, 7.65], [3.15, 8.52, 3.38], [5.56, 7.31, 7.66], [3.91, 9.73, 6.08], [0.05, 7.36, 3.06], [3.85, 5.7, 9.93], [0.91, 8.41, 5.73], [4.69, 4.74, 1.98], [9.14, 9.16, 5.46], [9.26, 7.22, 0.17], [3.02, 9.73, 0.89], [6.08, 0.11, 7.72], [0.99, 2.25, 2.24], [2.29, 7.9, 9.18], [7.88, 9.18, 8.45], [5.9, 3.98, 7.24], [10.48, 5.52, 6.07], [6.51, 2.39, 2.18], [8.52, 0.62, 9.93], [8.2, 5.7, 8.69], [3.76, 0.02, 9.08], [1.39, 9.91, 7.7], [2.54, 3.81, 6.53], [0.09, 9.3, 10.61], [10.5, 7.53, 7.98], [4.54, 3.28, 4.07], [1.97, 6.96, 1.22], [2.9, 2.92, 9.36], [8.67, 4.51, 0.8], [7.93, 6.37, 5.67], [6.3, 8.84, 5.2], [3.83, 2.06, 1.29], [6.07, 1.48, 9.87], [4.24, 1.82, 6.96], [6.7, 6.55, 0.39], [0.38, 10.22, 2.73], [1.02, 4.93, 8.68], [7.59, 7.47, 3.1], [0.2, 1.19, 4.95], [0.9, 4.38, 0.91], [0.5, 1.25, 10.02], [2.78, 6.97, 6.83], [10.09, 4.45, 3.22], [8.86, 3.01, 9.08], [5.25, 6.47, 4.77], [2.31, 5.74, 4.06], [4.72, 7.34, 1.42], [7.33, 1.19, 5.1], [6.04, 9.6, 10.56], [5.94, 4.14, 10.31], [5.41, 10.24, 2.63], [9.1, 2.16, 1.54]], "Zn": [[9.13, 4.92, 4.76], [4.52, 7.84, 6.1], [3.31, 2.43, 5.36], [4.03, 7.17, 8.66], [9.45, 8.5, 9.25], [6.6, 5.76, 7.47], [0.19, 7.79, 1.17], [6.95, 0.73, 3.21], [1.68, 7.68, 4.21], [1.07, 5.55, 2.63], [4.11, 10.1, 4.08], [4.67, 0.3, 0.66], [2.1, 2.74, 0.6], [1.79, 5.49, 5.94], [0.2, 10.28, 6.2], [6.62, 2.79, 6.0], [9.22, 1.91, 5.61], [9.69, 7.36, 6.22], [4.14, 5.27, 3.85], [1.87, 6.01, 10.05]]}}, "density": {"method": "The volume that VASP's r²SCAN+rVV10 gave after the learned potential's quench.", "known_error": "It was 4% from the measured density (root mean square) in 45 oxide glasses and dense films.", "g_per_cm3": 5.54}, "thermal_conductivity": {"method": "Calculated by the harmonic theory of Allen and Feldman, in r²SCAN+rVV10 without spin, by our plane-wave PAW DFT code. That relaxed the cell's atoms again at its volume, to 0.003 eV/Å, and found its force constants by perturbation theory, at 500 eV and Γ. They were interpolated to 4×4×4 wavevectors, with the long-ranged forces of the Born charges. A mode's diffusivity sums its couplings to the others by the heat flux, and we gave that sum's delta function a Gaussian's standard deviation of 1.1 meV, which is four spacings of the lower half of the modes. The modes have Bose–Einstein statistics, and the structure is frozen at every temperature. Anharmonicity, the long free paths of sound waves, any electrons' heat and a film's interfaces are left out.", "known_error": "It usually reads low, and it failed its check on films. For about 55 bulk oxide glasses at room temperature, it gave a median 0.8 of the measured value, and 0.65 to 1.1 for eight in ten. About a quarter of those were measured as diffusivities, which we multiplied by our own heat capacities. For 19 oxide and nitride films the median was 0.8 too, but that range was 0.5 to 1.6, and it predicted the changes between one laboratory's films no better than assuming none. In–Zn and In–Ga–Zn oxides read 0.45 to 0.75, and no oxide of Hf or Zr could be checked. Other temperatures are nearly unchecked, and the cold values can be much lower still, as Si₃N₄'s was at 100 K.", "at_300_k_w_per_m_k": 0.726, "along_x_y_and_z_at_300_k_w_per_m_k": [0.773, 0.686, 0.718], "by_temperature_w_per_m_k": {"100 K": 0.429, "150 K": 0.553, "200 K": 0.634, "250 K": 0.688, "300 K": 0.726, "400 K": 0.772, "500 K": 0.797, "600 K": 0.813}}, "dielectric_response": {"method": "Perturbation theory in r²SCAN+rVV10 by our DFT code, on a shifted 2×2×2 mesh, with the ions' part from the harmonic modes at Γ. One soft mode can dominate that part in a cell.", "known_error": "These weren't themselves checked against measurements. In 356 oxide cells both constants were a median 2% above those of a method in VASP, whose static constant erred by about 25% against measured oxides. That one was 1.6 to 1.8 times too high for five of nine films with much La or Zr, and only 0.4 to 0.6 of the four highest measured constants, those of Nb₂O₅, SrTa₂O₆, LaLuO₃ and a bismuth borate.", "electronic_dielectric_constant": 3.79, "static_dielectric_constant": 11.2, "mean_born_charges_e": {"Ge": 3.42, "In": 3.27, "O": -1.97, "Zn": 2.15}}, "run_times": ["r²SCAN+rVV10 relaxation, perturbation theory with a field and Allen–Feldman sums in our DFT code (96 atoms): 659 s on 16 vCPUs (AMD EPYC)."]}